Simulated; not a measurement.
{"formula": "Np3O8", "space_group": "Cmmm", "property": "orbital make-up of the electronic states", "method": {"name": "r²SCAN+U (U = 1 eV on Np), with Löwdin's projections of the states", "program": "dft", "known_error": "We haven't tested it with a U on an f shell, and without a U another choice of orbitals often changes a share by 10 to 60% of itself, and typically moves a centre by 0.1 eV, or by 0.3 for an early metal's d and 0.7 for a metal's p."}, "notes": ["The DFT code projects the states on free atoms' orbitals, made orthogonal by Löwdin's method, and our own script averages over energy, so counts and shares are approximate.", "A shell's centre is the mean energy of the middle 80% of its filled states, over all its element's atoms, and its marks are the means around their 10% and 90% points. Its count includes its share of the bonds, so a formally empty shell has one too.", "What a shell has below the lowest energy that is counted, as in the 2s bands of N, O and F, is left out, so its count can be short.", "Energies are from the valence-band top, and states are counted down to −12 eV. A shell may have gaps between its marks, so its centre is a mean and needn't be a level. Weight in a distant band can pull a mark far out, and the centre too.", "The U lowers the filled states of the shell that it acts on and raises the empty ones, so these figures depend on its size.", "In reality the 5f states of Np are much changed by spin–orbit coupling and by correlation, which are left out, so their figures are only a rough guide.", "The shares of the highest filled and the lowest empty state are means over any states that are degenerate with them. Those within 0.3 eV can differ, since a flatter band nearby can outweigh that state.", "The rest of the states lies in shells that aren't named, such as most elements' outer s, or in no orbital, as between the atoms. Most metals' empty p shells aren't projected on, so their neighbours' counts and shares take in part of that weight.", "The d shell of Np is wide enough to take in part of the neighbours' states, so its weight in the filled states can be too high.", "The remaining notes are on the crystal's structure and ground state.", "The ground state's moments on neptunium are the spins alone, without the orbital moments that spin–orbit coupling brings. The real moments on neptunium, and their order, may be quite different, or they may vanish.", "With spin–orbit coupling a gap in r²SCAN+U is usually too narrow, so it needn't be nearer the real one than the gap without.", "r²SCAN+U can choose the wrong magnetic order, or give one to a crystal that really has none."], "caution": "The crystal's structure or ground state is in some doubt; see the notes after the results.", "values": {"filled_shells": {"Np 6d": {"electrons_per_atom": 1.5, "centre_eV": -3.75, "lower_mark_eV": -4.9, "upper_mark_eV": -2.2}, "Np 5f": {"electrons_per_atom": 3.5, "centre_eV": -1.75, "lower_mark_eV": -3.5, "upper_mark_eV": -0.3}, "O 2p": {"electrons_per_atom": 4.5, "centre_eV": -2.75, "lower_mark_eV": -4.5, "upper_mark_eV": -1.2}}, "shares_within_0.3_eV_of_the_valence_band_top_percent": {"Np 5f": 66, "O 2p": 31, "Np 6d": 2, "the rest": 2}, "shares_within_0.3_eV_of_the_conduction_band_bottom_percent": {"Np 5f": 90, "O 2p": 6, "Np 6d": 2, "the rest": 2}, "shares_of_the_highest_filled_state_percent": {"Np 5f": 61, "O 2p": 35, "Np 6d": 1, "the rest": 3}, "shares_of_the_lowest_empty_state_percent": {"Np 5f": 92, "O 2p": 4, "Np 6d": 1, "the rest": 2}}, "structure": {"cell": {"a": 7.161, "b": 11.274, "c": 4.11}, "sites": [["Np", "2a", 0, 0, 0], ["Np", "4i", 0, 0.3165, 0], ["O", "2b", 0.5, 0, 0], ["O", "2d", 0, 0, 0.5], ["O", "4j", 0, 0.3145, 0.5], ["O", "8p", 0.1798, 0.1432, 0]], "relaxed_in": "r²SCAN+U (U = 1 eV on Np)", "starting_structure": "a calculated one, made by putting other elements into a structure from the Materials Project or the Crystallography Open Database and relaxing it with the learned potential PET-OMat"}, "ground_state": {"method": "r²SCAN+U", "program": "dft", "energy_above_hull_meV_per_atom": 42, "magnetic_order": "antiferromagnetic"}, "notes_on_the_results": {"notes": ["The remaining notes are on the crystal's structure and ground state.", "Another structure of this formula, one built by analogy in space group Cmcm, lies 8 meV per atom below the crystal.", "An order of the f orbitals shifts atoms by up to 0.03 Å, which is averaged out in the structure that is given.", "The electrons with a U may settle in several states, and this is the lowest that a search found in this cell."]}, "run_times": {"this_property": ["r²SCAN+U single point with density of states (22 atoms, 48 k-points, 567-point k-mesh for the density of states, spin-polarised): 1.7 min on 16 vCPUs (Intel Xeon)."]}}